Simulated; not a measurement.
{"formula": "RbZn(HSeO3)2Cl", "space_group": "P2/c", "property": "point defect", "of": {"defect": "interstitial Cl"}, "method": {"name": "r²SCAN supercell at one k-point, searched from several starting structures in PBEsol, relaxed in VASP, given its energies by single points in our DFT code, corrected for its size, and set against HSE06's band edges", "program": "VASP 6.6.1 for the supercells' structures, with our DFT code for their energies, our DFT code for the band edges and the permittivity, and pydefect 0.10.1 for the correction", "known_error": "This sort of defect wasn't checked systematically, but donors' levels deeper than 0.1 eV were 0.4 eV from measured ones on average, and anion vacancies' 0.6 eV; formation energies were 0.5 eV off for Schottky and Frenkel pairs, nearly all in halides, and a like calculation of neutral oxygen vacancies was 0.8 eV off. All those tests but the oxygen vacancies' had VASP's energies for the supercells, and not our DFT code's. The cells weren't relaxed again in our DFT code, which would usually change the energies only slightly. A capture's relaxation and emission peak are more sensitive to that."}, "notes": ["Charges from +1 to −1 were calculated, in a supercell of 104 atoms whose images lie 12.3 Å apart. There, at one mean-value k-point, away from Γ, VASP relaxed twelve defect structures with PBEsol, and then, with r²SCAN, the best at each charge that the defect held. A relaxation stops, often at its first step in the second functional, once it is predicted to gain under 4 meV more in the first or 8 meV in the second, and that gain is counted. One that runs out of steps may have up to 50 meV left. The size correction (after Kumagai and Oba) uses a static permittivity of 4.5 to 8.0 by axis.", "The remaining notes are on the crystal's structure and ground state.", "The gap in r²SCAN is typically 20 to 30% too narrow, by our tests."], "structure": {"cell": {"a": 6.426, "b": 6.157, "c": 10.733, "beta": 103.28}, "sites": [["Rb", "2e", 0, 0.1628, 0.25], ["Zn", "2f", 0.5, 0.5605, 0.25], ["H", "4g", 0.0687, 0.341, 0.589], ["Se", "4g", 0.2954, 0.311, 0.9886], ["Cl", "2f", 0.5, 0.9338, 0.25], ["O", "4g", 0.0326, 0.2155, 0.926], ["O", "4g", 0.2463, 0.4523, 0.1157], ["O", "4g", 0.3135, 0.491, 0.3835]], "relaxed_in": "r²SCAN", "starting_structure": "a measured one from the Crystallography Open Database"}, "values": {"host_band_gap_eV": 5.9, "stable_charges": [1, -1], "further_charges_may_be_stable": true, "transition_levels": [{"charges": "+1/-1", "above_valence_band_eV": 1.84, "below_conduction_band_eV": 4.07}], "formation_energy_with_fermi_level_at_valence_band_top_eV": {"+1": 0.75, "0": 2.59, "-1": 4.42}, "formation_energy_with_fermi_level_in_mid_gap_eV": 1.47, "growth_for_these_energies": {"favours_the_defect": "most", "chemical_potentials_from_elements_at_0_K_eV": {"Cl": -1.2}, "in_equilibrium_with": ["Cl₂ gas at 1000 K and 1 bar"]}, "opposite_growth": {"chemical_potentials_from_elements_at_0_K_eV": {"Cl": -1.27}, "in_equilibrium_with": ["elemental Se", "solid Rb(H₂SeO₃)(HSeO₃) from the Materials Project", "solid RbHSeO₃ from Alexandria", "solid H₂O from the Materials Project", "solid Rb₂Zn₃(SeO₃)₄ (structure by analogy)"], "adds_to_formation_energy_eV": 0.07}, "capture_of_a_carrier": {"charge_before": 0, "captures": "electron", "zero_phonon_line_eV": 4.07, "relaxation_energy_eV": 1.66, "mean_phonon_energy_meV": 49, "huang_rhys_factor": 34.1, "classical_barrier_to_nonradiative_capture_eV": 0.88, "emission_peak_if_radiative_eV": 2.41, "emission_width_at_300_K_eV": 0.78}}, "ground_state": {"method": "r²SCAN", "program": "our DFT code", "energy_above_hull_meV_per_atom": 0, "magnetic_order": "none"}, "notes_on_the_results": {"notes": ["Aligned by the mean electrostatic potential, HSE06's valence-band top lies 0.60 eV below r²SCAN's, and its conduction-band bottom 0.39 eV above r²SCAN's, whose gap is 4.92 eV with the supercell's settings. Unless it is said below, a deep level stays put while those edges move, so its depth changes by that edge's shift.", "The formation energies and levels are from single points in our DFT code with r²SCAN, at the same k-point, on the structures that VASP relaxed: the perfect cell's and the defect's at charges of +1, 0 and −1. The elements' energies are our DFT code's too, as the chemical potentials are. The structures, the spins, the orbitals that decide which states count and the relaxation that follows a capture are VASP's. So are r²SCAN's own gap and band edges above, and the energy by which the perfect crystal traps a carrier, which therefore compares only roughly with the energies here.", "The level (+1/−1) takes more than one electron at once, but there the charge 0 lies 0.00 eV higher, so near that a negative U isn't shown.", "At a charge of −1, it has 1 Zn at 2.47 Å, 1 H at 2.58 Å, 1 O at 2.88 Å, 2 Se at 2.89 to 3.04 Å and 1 Rb at 3.34 Å, and one Cl atom has moved 1.3 Å away from it. At a charge of +1, it has 1 Se at 2.12 Å, and one H atom has moved 0.8 Å away from it.", "From its element at 0 K, whatever else that would form, it costs 1.20 eV less.", "At a charge of 0 the defect can capture an electron from the conduction-band bottom, which frees 4.07 eV. The atoms then move, by 6.7 amu^½ Å in mass-weighted distance, and give 1.66 eV to phonons, so the emission peaks at 2.41 eV. Of that relaxation, 0.32 eV is the correction for the cell's size, mostly for the ions' polarisation beyond it. The motion and its forces are only those within the cell. By the forces that set off that motion, the phonons' mean energy is 49 meV, and so the Huang–Rhys factor is 34. That makes the band 0.67 eV wide at half its height in the cold, and 0.78 eV at 300 K. The two states' parabolas cross 0.88 eV up, which is the classical barrier to capture without light. Any error in HSE06's gap passes into these energies. This capture is at the level (0/−1), 1.83 eV above the valence-band top and 4.07 eV below the conduction-band bottom. That isn't among the levels above, since the state at a charge of 0 misses being stable by 0.00 eV where it comes nearest. In that state, with one unpaired electron and 94% of the atoms' spin on two Cl, it has 1 Cl at 2.51 Å, 1 Zn at 2.63 Å, 1 H at 2.64 Å, 1 O at 2.85 Å and 1 Se at 3.06 Å, and one Cl atom has moved 1.2 Å away from it. Stiff modes rule the phonons' mean energy, so the Huang–Rhys factor is a lower bound. The electron is taken from its band's edge, though by this method it first traps itself in this crystal, by 1.85 eV, which would lower the zero-phonon line by as much. In our tests in GaN, this method's emission peaks were 0.15 to 0.9 eV too low.", "Cl₂, H₂ and O₂ are taken as no richer than at 1000 K and 1 bar, and all else is at 0 K. With the Fermi level less than 1.48 eV below the conduction-band bottom its energy is below zero, so it would form until it had pushed the Fermi level back.", "Each charge's spin was chosen at a k-point that splits degenerate levels, and in PBEsol unless another came close there, so a higher one may be the true one. Only its likeliest places were calculated, so a lower one may have been missed. Only the nearest neighbours are listed, so longer bonds may be left out. HSE06 often makes so wide a gap too narrow, by a few tenths of an eV or, in the widest, by over 2 eV, so levels may lie further from one edge or both than is given, and one just inside the true gap may be missed. The edges' error also passes into the formation energies of charged states, and of those with a shallow or localised carrier."]}, "run_times": {"this_property": ["Our DFT code, r²SCAN single point (26 atoms, 24 k-points): 14 s on 4 vCPUs (Intel Xeon).", "Our DFT code, HSE06 single point with band energies (26 atoms, 12 k-points, bands at 1 k-point): 61 s on 16 vCPUs (Intel Xeon).", "Our DFT code, r²SCAN single point with band energies (26 atoms, 48 k-points, bands at 4 k-points): 13 s on 16 vCPUs (Intel Xeon).", "Our DFT code, r²SCAN DFPT Γ-point phonons, permittivity and Born charges with their ground state (26 atoms, 24 k-points, further k-points of its own for the field's response): 77 s on 16 vCPUs (Intel Xeon).", "pydefect, finite-size charge corrections, 14 runs: 2 to 4 s each on 4 vCPUs (Intel Xeon), summing to 43 s.", "Our DFT code, r²SCAN single point, 4 runs (1 k-point): from 36 s (104 atoms) to 3.5 min (105 atoms, spin-polarised) on 4 vCPUs (Intel Xeon), summing to 7.0 min.", "Its runs, timed or not, include those on the perfect crystal, and any on an element, but not those behind its hull of competing phases."]}}